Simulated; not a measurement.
{"title": "A matched pair for the selective deposition of SiO₂: SiH₃(NiPr₂), with BuSH as the inhibitor, on Ru(0001) and on SiO₂", "precursor": "SiH₃(NiPr₂) [(diisopropylamino)silane]", "inhibitor": "BuSH [butanethiol]", "co-reactant": "H₂O [water]", "series": ["Selective deposition: SiH₃(NiPr₂) [(diisopropylamino)silane], after BuSH [butanethiol], on two surfaces. The first is each member in turn, and the second is amorphous SiO₂ with 4.1 OH per nm²", "Selective deposition: each precursor, after BuSH [butanethiol], on two surfaces. The first is bare Ru(0001), and the second is amorphous SiO₂ with 4.1 OH per nm²"], "method": "Plane-wave PAW DFT, on periodic slabs. Learned potentials quenched any glass and proposed the poses and paths, and r²SCAN+rVV10 refined the lowest, so it gives the structures, bond lengths and charges. The other functionals' energies are single points on those structures, with hybrids only where the slab has a gap. A lower pose or path may exist, and only a few sorts of first reaction were searched. On a layer those were up to three sorts at what is left of the surface, and one attack on the inhibitor.", "known_errors": "Such calculations failed our test of whether they predict a measured selectivity. A kinetic rule, which we fixed beforehand, turned their energies into a call of growth on one surface, on the other, or with no selectivity. It was right for 22 of 50 published cases (44%), where always saying “no selectivity” is right for 25. Of the 25 selective cases it got 6 and had 3 backwards, and it called 9 of the other 25 selective. Where all the functionals agreed it was right for 19 of 38. On 24 further cases it got 11, as does that same guess. This tests the slabs, the energies and that rule together, and says nothing of any one energy's accuracy. The simpler comparisons of rates that are given here weren't tested themselves, and neither they nor the methods' agreement should be read as a forecast of whether or where a film grows. Each surface is one small, ideal patch, which is taken to stay as it is. A rate is that of the most reactive site that was found, however scarce, so a face with few such sites can seem as reactive as one with many. Steps, grain boundaries, dirt, later reactions, the precursor's decomposition in the gas and the growth of nuclei are left out, so a ratio of first steps' rates isn't a film's selectivity. This method's transition states missed our check against measurements: r²SCAN+rVV10 put 18 of 19, mostly of small molecules on silicon and metals, lower against the gas than experiments do, and was off by 0.38 eV on average (76% of their mean size, or 3.7 decades in a rate at 250 °C), and rev-vdW-DF2 by 0.30 eV (59%). A second check judged r²SCAN+rVV10's mean errors by pass marks that we fixed beforehand. Its measurements are mostly of small molecules, and its desorptions mostly of weakly bound ones, near 200 K. The 55 free-energy barriers to desorption from metals were 22% off, mostly too high, which passes, but is no better than guessing one value for all (rev-vdW-DF2 was 30% off, mostly too low, and misses). Without Au and Ag r²SCAN+rVV10's error is 32%, which would miss. The 31 on bare oxides and graphite were 18% off, which passes (rev-vdW-DF2 was 29% off, and misses). The 20 prefactors of desorption were 1.5 decades off, mostly too high, which only just passes, but is no better than guessing one value for all. The 16 free-energy barriers to a first reaction on metals were 26% off, mostly too low, which misses (rev-vdW-DF2 was 26% off, mostly too low, and misses). The 14 free-energy barriers to a layer's decomposition on metals were 51% off, mostly too high, which misses, and is no better than guessing one value for all (rev-vdW-DF2 was 50% off, and misses). The worst was four times too high, in a perfect layer that left its fragments no free site, and 3 more layers gave no value. The 10 chances that a precursor reacts at a collision were 4.2 decades off, too high in 8, which misses, and is no better than guessing one value for all (rev-vdW-DF2 was 4.0 decades off, too high in 8, and misses). About half of those references are our estimates from the dose that saturates a face, whereas the calculation is for its best site. The 12 chances that H₂ or CH₄ reacts at a collision with a metal were 1.6 decades off, too high in 12, which passes (rev-vdW-DF2 was 1.0 decades off, too high in 10, and passes). The 43 full layers' densities were 27% off, which misses. On metals the outcome was right for 42 of 43 molecules that react on heating, and 18 of 27 that leave whole, which misses. Another 5 of its slowest cases hadn't ended. No rate was checked for a precursor of Mo, Ru or Hf, on a native oxide, or for any precursor on a layer. The SiO₂ slab isn't in its lowest form. The values here count from the slab as it was prepared, unless they say otherwise.", "definitions": "Energies are electronic ones, in eV, with no zero-point term. A binding energy, a top and a reaction energy count from the surface and the molecule apart, and are negative where they lie lower. A reaction's top is its highest saddle, or what stands in for one, and its products may lie higher still. Its barrier is that top above the whole molecule's bound state, as it's given. No barrier was searched between that state and the gas or a path's start, so the desorption barrier is taken as the binding's size. A reaction's values are those of the site where its path was followed, and its product may lie lower at another. A table of the fastest reaction's rates takes each method's own fastest at each temperature. But on a layer each reaction's way in from the gas was followed too, and gives the top where it's the harder step. A layer's loss counts from the intact layer, with any co-reactant apart. It's that of one of the better-held molecules, so a weaker one may go sooner, and the last ones later. A method that has no value for it is given r²SCAN+rVV10's in the fates. Those and the uptakes are a freshly dosed layer's, before any co-reactant. A star marks what is bound to the surface, and ·H a molecule or ligand that has taken up a hydrogen.", "rates": {"about": "Rates are by transition-state theory, from each named method's energies on r²SCAN+rVV10's structures, with a value for each temperature. The spread is the range of the methods' logarithms. rev-vdW-DF2 and optB88-vdW are close kin, so their agreement shows little. Gases are ideal, with their translation, rigid rotation, symmetry number and spin. Calculated vibrations are r²SCAN+rVV10's harmonic ones, of the whole molecule and of the surface's light atoms that it engages. A small imaginary one counts as real, and any under 50 cm⁻¹ is raised to that. Vibrations from the clean face are r²SCAN+rVV10's harmonic ones for the same sort of state without the inhibitor, so they leave out any entropy that crowding takes. Estimated vibrations come from a rule of ours, which turns a gas's rigid motions into soft vibrations and is fitted to calculated ones, so their prefactors are only typical ones. On 919 calculated states, most of them outside that fit, it misses the free energy's thermal part by 12% on average (about 13-fold in a rate at 280 °C), and by far more with bulky ligands, so it's shifted to match a like calculated state where there is one. Every site is taken to cover 0.2 nm², to match the calculated one, to ignore its neighbours and to trap each molecule that strikes it while it's empty. Desorption follows from that by detailed balance. “At once” marks a constant over kT/h, about 10¹³ s⁻¹, where this theory fails and no spread is given. A reaction's rate is how fast an unreacted site is converted for good, if that were its only reaction. A product can fall back until its by-product leaves, or until a further step uses it up, which is assumed to take a second. Only the time that a site spends unreacted is counted, so a rate can exceed that step's. A reaction with no barrier, whose product lies below the bound molecule, is taken straight from the gas, with no wait as that molecule, so its rate is an upper limit. A layer's group that leaves as a molecule counts as lost only once it's in the gas. An H atom that splits off an arriving molecule on a metal is assumed not to return. The rate includes the wait for a molecule, so it can't exceed the collisions, and methods that all reach that limit may still differ on the barrier. Tunnelling, other conformers and a weakly bound molecule's free gliding are left out, so the spread isn't the whole error. These are single steps on an ideal face, and not rates of growth.", "celsius": [150, 250, 350], "pressures_Pa": {"precursor": 10, "inhibitor": 100, "co-reactant": 100}}, "surfaces": {"Ru(0001)": {"is": "bare Ru(0001)", "work_function_eV": {"r²SCAN+rVV10": 5.15}}, "SiO₂": {"is": "amorphous SiO₂ with 4.1 OH per nm²", "note": "This is one patch of 1.5 nm² of one glass, whose sites differ from each other and from other patches'. It has strained small rings, and hollows about 5 Å deep.", "its_form_here": "These are the values of another form of the surface, 0.02 eV below the prepared one in r²SCAN+rVV10, to which it relaxed once a molecule was taken off.", "slab's_band_edges_from_the_vacuum_eV": {"r²SCAN+rVV10": {"highest_filled": -7.93, "lowest_empty": -1.73}, "HSE06-D3(BJ)": {"highest_filled": -8.87, "lowest_empty": -1.54}}}}, "precursor_on_the_clean_surfaces": {"Ru(0001)": {"cell": "1.01 nm², 64 atoms before the gas, 3×3 k-points and 510 eV", "doubts": ["Some of these results are doubtful; see the notes after them."], "whole_molecule": {"held_by": "no bond or hydrogen bond, going by distances", "shortest_distances_Å": {"its H to the face's Ru": 1.97}, "its_most_stretched_bond": "C–H, by 7%", "bader_charge_of_the_bound_molecule_e": 0.05, "binding_energy_eV": {"r²SCAN+rVV10": -1.07, "rev-vdW-DF2": -0.83, "optB88-vdW": -0.94, "spread": "0.24 eV (22%)"}, "vibrations": "calculated", "desorption": {"log10_prefactor_per_second_at_250_C": 18.0, "log10_rate_constant_per_second": {"r²SCAN+rVV10": [5.3, 7.7, 9.4], "rev-vdW-DF2": [8.2, 10.1, 11.4], "optB88-vdW": [6.8, 9.0, 10.4], "spread": [2.9, 2.4, 2.0]}}}, "fastest_reaction_by_r²SCAN+rVV10_at_250_C": {"equation": "SiH₃(NiPr₂) → SiH₂(NiPr₂)* + H*", "doubts": ["Some of these results are doubtful; see the notes after them."], "sort": "scission of its Si–H bond", "bader_charge_of_the_gas's_atoms_at_its_end_e": 0.14, "reaction_energy_eV": {"r²SCAN+rVV10": -4.22, "rev-vdW-DF2": -3.67, "optB88-vdW": -3.46, "spread": "0.76 eV (18%)"}, "vibrations": "calculated", "notes_on_the_results": {"doubts": ["No barrier was found on the path to its product, so its rate is an upper limit."]}}, "other_reactions": [{"equation": "SiH₃(NiPr₂) → SiH₃* + NiPr₂*", "no_result": "DFT followed it, but its top, its product or its rate was unsound, so its values are left out. As calculated it wasn't clearly faster than those that are given, though it might be."}], "notes_on_the_results": {"doubts": ["The search for poses also met a reacted state (SiH₃(NiPr₂) → SiC₆H₁₄N* + H* + H* + H*) at about -4.6 eV in r²SCAN+rVV10, below the bound molecule and every product on the surface that is given. No path to it is given, so the molecule may be held more firmly than these values and rates suggest."]}}, "SiO₂": {"cell": "1.45 nm², 101 atoms before the gas, 1×1 k-points and 540 eV", "whole_molecule": {"held_by": "1 hydrogen bond between its N and the face's H", "shortest_distances_Å": {"its N to the face's H": 1.6}, "bader_charge_of_the_bound_molecule_e": 0.12, "binding_energy_eV": {"r²SCAN+rVV10": -1.1, "rev-vdW-DF2": -1.06, "optB88-vdW": -1.37, "HSE06-D3(BJ)": -1.13, "ωB97M-V": -1.09, "spread": "0.31 eV (28%)"}, "vibrations": "calculated", "desorption": {"log10_prefactor_per_second_at_250_C": 19.4, "log10_rate_constant_per_second": {"r²SCAN+rVV10": [7.3, 9.7, 11.2], "rev-vdW-DF2": [7.8, 10.0, 11.5], "optB88-vdW": [4.0, 7.0, 9.0], "HSE06-D3(BJ)": [6.9, 9.3, 10.9], "ωB97M-V": [7.4, 9.7, 11.3], "spread": [3.8, 3.0, 2.5]}}}, "fastest_reaction_by_r²SCAN+rVV10_at_250_C": {"equation": "O–H* + SiH₃(NiPr₂) → O–SiH₃* + HNiPr₂", "sort": "exchange of its NiPr₂ with the face's O–H", "lengths_at_its_top_Å": {"O–H, parting": 2.19, "H–N, forming": 1.02, "Si–O, forming": 1.8}, "reaction_energy_with_the_by_product_in_the_gas_eV": {"r²SCAN+rVV10": -0.7, "rev-vdW-DF2": -0.66, "optB88-vdW": -0.7, "HSE06-D3(BJ)": -0.69, "ωB97M-V": -0.69, "spread": "0.04 eV (6%)"}, "desorption_barrier_of_the_by_product_eV": {"r²SCAN+rVV10": 0.43, "rev-vdW-DF2": 0.38, "optB88-vdW": 0.67, "HSE06-D3(BJ)": 0.51, "ωB97M-V": 0.5, "spread": "0.29 eV (67%)"}, "vibrations": "calculated", "log10_prefactor_per_second_at_250_C": 12.5}, "other_reactions": [{"equation": "O–H* + SiH₃(NiPr₂) → O–SiH₂(NiPr₂)* + H₂", "r²SCAN+rVV10": {"reaction_energy_with_the_by_product_in_the_gas_eV": -1.54, "the_same_with_the_product_settled_to_a_lower_form_which_the_rates_do_not_use_eV": -1.64}}]}}, "inhibitor_on_the_clean_surfaces": {"Ru(0001)": {"cell": "1.01 nm², 64 atoms before the gas, 3×3 k-points and 510 eV", "whole_molecule": {"held_by": "2 bonds between its S and the face's Ru", "shortest_distances_Å": {"its S to the face's Ru": 2.3}, "bader_charge_of_the_bound_molecule_e": -0.01, "binding_energy_eV": {"r²SCAN+rVV10": -2.08, "rev-vdW-DF2": -1.77, "optB88-vdW": -1.71, "spread": "0.37 eV (18%)"}, "vibrations": "calculated", "desorption": {"log10_prefactor_per_second_at_250_C": 18.3, "log10_rate_constant_per_second": {"r²SCAN+rVV10": [-5.8, -1.2, 1.9], "rev-vdW-DF2": [-2.1, 1.8, 4.5], "optB88-vdW": [-1.4, 2.4, 4.9], "spread": [4.4, 3.6, 3.0]}}}, "fastest_reaction_by_r²SCAN+rVV10_at_250_C": {"equation": "BuSH → SBu* + H*, by S–H scission", "sort": "scission of its S–H bond", "lengths_at_its_top_Å": {"S–H, parting": 1.4}, "bader_charge_of_the_gas's_atoms_at_its_end_e": -0.54, "vibrations": "calculated", "log10_prefactor_per_second_at_250_C": 12.3}, "other_reactions": [{"equation": "BuSH → C₄H₉S* + H*, by C–H scission", "doubts": ["Some of these results are doubtful; see the notes after them."], "notes_on_the_results": {"doubts": ["Its reaction energy is that of a lower form of the product, to which no way was calculated."]}}]}, "SiO₂": {"cell": "1.45 nm², 101 atoms before the gas, 1×1 k-points and 540 eV", "whole_molecule": {"held_by": "2 hydrogen bonds between its S and the face's H", "shortest_distances_Å": {"its S to the face's H": 2.17}, "bader_charge_of_the_bound_molecule_e": 0.09, "binding_energy_eV": {"r²SCAN+rVV10": -0.94, "rev-vdW-DF2": -0.9, "optB88-vdW": -1.14, "HSE06-D3(BJ)": -1.03, "ωB97M-V": -0.94, "spread": "0.24 eV (26%)"}, "vibrations": "calculated", "desorption": {"log10_prefactor_per_second_at_250_C": 17.4, "log10_rate_constant_per_second": {"r²SCAN+rVV10": [7.6, 9.5, 10.8], "rev-vdW-DF2": [8.1, 9.9, 11.1], "optB88-vdW": [5.2, 7.5, 9.1], "HSE06-D3(BJ)": [6.5, 8.6, 10.0], "ωB97M-V": [7.6, 9.5, 10.8], "spread": [2.9, 2.4, 2.0]}}}, "fastest_reaction_by_r²SCAN+rVV10_at_250_C": {"equation": "OH* + BuSH → SBu* + H₂O", "sort": "condensation of its S–H with the face's O–H group", "lengths_at_its_top_Å": {"S–H, parting": 1.68, "Si–O, parting": 1.74, "H–O, forming": 1.16, "Si–S, forming": 2.47}, "desorption_barrier_of_the_by_product_eV": {"r²SCAN+rVV10": 0.2, "rev-vdW-DF2": 0.06, "optB88-vdW": 0.13, "HSE06-D3(BJ)": 0.06, "ωB97M-V": 0.17, "spread": "0.14 eV (70%)"}, "vibrations": "calculated", "log10_prefactor_per_second_at_250_C": 11.9}, "other_reactions": [{"equation": "BuSH → SBu* + H*, by S–H scission, opening one of the face's Si–O bonds", "notes_on_the_results": {"doubts": ["At 250 °C its product mostly falls back.", "A path with a saddle 0.12 eV lower was passed over, for its poorer product or its other stages."]}}]}}, "inhibitor_layers": {"Ru(0001)": {"form": "a layer of C₄H₉S from BuSH, held by S–Ru bonds (BuSH → C₄H₉S* + ½ H₂)", "molecules_in_the_cell": 9, "molecules_per_nm2": 5.7, "height_Å": 7.7, "bonds_to_the_face": {"S–Ru": {"for_each_molecule": 2.8, "mean_Å": 2.37}}, "share_of_the_face_hidden_from_above": 0.99, "widest_opening_from_above_Å": 0.2, "widest_opening_with_one_missing_Å": 2.3, "energy_of_adding_the_first_eV": {"r²SCAN+rVV10": -2.93, "rev-vdW-DF2": -2.64, "optB88-vdW": -2.6, "spread": "0.33 eV (11%)"}, "loss_by_heat": {"equation": "C₄H₉S* → C₄H₉* + S*", "doubts": ["Some of these results are doubtful; see the notes after them."], "reaction_energy_eV": {"r²SCAN+rVV10": 0.16, "rev-vdW-DF2": 0.11, "optB88-vdW": 0.09, "spread": "0.07 eV (44%)"}, "vibrations": "calculated and estimated", "log10_rate_of_crossing_its_top_per_molecule_per_second": {"r²SCAN+rVV10": [4.7, 6.3, 7.4], "rev-vdW-DF2": [5.4, 6.8, 7.8], "optB88-vdW": [5.0, 6.5, 7.6], "spread": [0.7, 0.5, 0.4]}, "notes_on_the_results": {"doubts": ["By r²SCAN+rVV10 at 250 °C its product mostly falls back, so its rate of crossing is an upper limit on its decomposing by this path.", "In C₄H₉S* → C₄H₉* + S* nothing was followed to the gas. Its products were reached by no joined path, and may still lie far above their lowest places. So the molecule may decompose nearly as fast as it crosses that top.", "Its reaction energy is that of a lower form of the product, to which no way was calculated.", "The layer is crowded, in that its weakest molecule gains 1.0 eV less than a lone one in r²SCAN+rVV10. Any one molecule's loss can relieve that, so a fast loss may only thin the layer.", "Some states of C₄H₉S* → C₄H₈ + SH* were found at another of the layer's molecules than its first path, so the atoms that are listed for those may be a bystander's."]}}, "loss_by_H₂O": {"equation": "C₄H₉S* + H₂O → BuSH + OH*", "doubts": ["Some of these results are doubtful; see the notes after them."], "note": "In r²SCAN+rVV10 its top is crossed far faster than this, and the rate is set by the escape of what leaves.", "reaction_energy_with_the_by_product_adsorbed_eV": {"r²SCAN+rVV10": 0.85, "rev-vdW-DF2": 0.96, "optB88-vdW": 0.89, "spread": "0.11 eV (13%)"}, "reaction_energy_with_the_by_product_in_the_gas_eV": {"r²SCAN+rVV10": 2.14, "rev-vdW-DF2": 2.06, "optB88-vdW": 2.19, "spread": "0.13 eV (6%)"}, "the_same_with_the_product_settled_to_a_lower_form_which_the_rates_do_not_use_eV": {"r²SCAN+rVV10": 1.51, "rev-vdW-DF2": 1.43, "optB88-vdW": 1.52, "spread": "0.09 eV (6%)"}, "vibrations": "calculated", "notes_on_the_results": {"doubts": ["A stretch of its way has no located saddle, and a higher one may lie there.", "The layer is crowded, in that its weakest molecule gains 1.0 eV less than a lone one in r²SCAN+rVV10. Any one molecule's loss can relieve that, so a fast loss may only thin the layer."]}}}, "SiO₂": {"form": "a layer of C₄H₉S from BuSH, held by S–Si bonds, in place of some of the face's OH (BuSH + OH* → C₄H₉S* + H₂O)", "molecules_in_the_cell": 5, "molecules_per_nm2": 3.4, "height_Å": 3.5, "bonds_to_the_face": {"S–Si": {"for_each_molecule": 1.0, "mean_Å": 2.11}}, "share_of_the_face_hidden_from_above": 0.94, "widest_opening_from_above_Å": 1.6, "widest_opening_with_one_missing_Å": 2.4, "face's_protons_left_in_the_cell": {"O–H": 1}, "energy_of_adding_the_first_eV": {"r²SCAN+rVV10": 0.24, "rev-vdW-DF2": 0.19, "optB88-vdW": 0.06, "HSE06-D3(BJ)": 0.06, "ωB97M-V": 0.2, "spread": "0.18 eV (75%)"}, "notes_on_the_results": {"doubts": ["By r²SCAN+rVV10 this form wouldn't be taken up in 100 s at 100 Pa and then stay for a second, between 100 and 300 °C, so the layer may not form.", "At 200 °C, with the inhibitor at 100 Pa and what it gives off at 0.1 Pa, this layer's free energy is about 1.7 eV a cell above that of the clean face, by r²SCAN+rVV10 and a lone molecule's thermal terms. So it would fill only with more of the inhibitor, or less of that gas."]}}}, "precursor_on_a_full_layer": {"Ru(0001)": {"note": "These take the layer as given, though r²SCAN+rVV10 doesn't show it to stay at 150 or 250 or 350 °C.", "whole_molecule": {"held_by": "no bond or hydrogen bond, going by distances", "shortest_distances_Å": {"its Si to an inhibitor's H": 2.99}, "height_of_its_Si_above_the_undisturbed_layer's_highest_heavy_atom_Å": 2.0, "bader_charge_of_the_bound_molecule_e": 0.02, "binding_energy_eV": {"r²SCAN+rVV10": -0.41, "rev-vdW-DF2": -0.33, "optB88-vdW": -0.52, "spread": "0.19 eV (46%)"}, "vibrations": "estimated", "desorption": {"log10_rate_constant_per_second": {"r²SCAN+rVV10": ["at once", "at once", "at once"], "rev-vdW-DF2": ["at once", "at once", "at once"], "optB88-vdW": [12.8, "at once", "at once"]}}}}, "SiO₂": "It wasn't calculated, since this layer isn't shown to stay at any of these temperatures, by any of the methods."}, "precursor_on_a_layer_with_one_molecule_missing": {"Ru(0001)": {"note": "These take the layer as given, though r²SCAN+rVV10 doesn't show it to stay at 150 or 250 or 350 °C.", "whole_molecule": {"held_by": "no bond or hydrogen bond, going by distances", "shortest_distances_Å": {"its H to an inhibitor's H": 2.3}, "height_of_its_Si_above_the_undisturbed_layer's_highest_heavy_atom_Å": 1.4, "bader_charge_of_the_bound_molecule_e": 0.0, "binding_energy_eV": {"r²SCAN+rVV10": -0.54, "rev-vdW-DF2": -0.52, "optB88-vdW": -0.76, "spread": "0.24 eV (44%)"}, "vibrations": "estimated", "desorption": {"log10_rate_constant_per_second": {"r²SCAN+rVV10": [12.6, "at once", "at once"], "rev-vdW-DF2": [12.9, "at once", "at once"], "optB88-vdW": [10.0, 11.5, 12.4], "spread": [2.9, null, null]}}}}, "SiO₂": "It wasn't calculated, since this layer isn't shown to stay at any of these temperatures, by any of the methods."}, "comparison": {"about": "These are calculated steps on ideal slabs, and no forecast of whether or where a film grows, even where the methods agree. A rule that we built on such steps called 22 of 50 published cases of selective deposition rightly (44%), where always saying “no selectivity” gets 25. What follows comes from the same states as the rates above. The precursor's uptake is how often an empty site gains it for at least a second. Where the bound molecule stays that long, every collision is assumed to count, less any that a calculated saddle before that state turns back. Otherwise it's the collisions times the chance of its likeliest reaction that leaves its central atom there. It has a range where a product can fall back or carry that atom off, or where the whole molecule, if it ignored its neighbours, would fill most sites but leaves within a second, as the further step that uses that state up takes a second or no time. Where r²SCAN+rVV10 has a by-product leave within that second, its calculated exit is the further step, and gives no range. By our own criterion the inhibitor stays where a lone molecule takes the layer's form within 100 s at 100 Pa, and then can't return to the gas within a second. A form that loses an H to a metal, or an acidic one to a bare metallic nitride's N or a metal's adsorbed O (whose hop to the metal is assumed), stays instead unless it's over 0.2 eV uphill in free energy, with that H adsorbed or gone as H₂ at 0.1 Pa, and always where we lack the H's energy. The layer is then taken to be complete, unless heat removes one of its molecules, or takes one over the top of a scission on a metal (other than a β hydrogen's), within a second, which may only thin it, and the precursor then has no rate. Nor has it where a form that wouldn't last crosses such a top, or loses one of two fragments other than H, sooner than it returns to the gas. Otherwise, where no form stays the surface is taken to be clean, though a few molecules may still break there, and where only another form does, whose layer wasn't calculated, the precursor has no rate. A layer is full by our own cut-off on what a further molecule gains, and a missing molecule's site is as it was before the inhibitor came. Further bonds, cross-links and reactions of a molecule's leftover ligands are left out, and only a few sorts of loss were searched. A form that has given off a by-product is assumed not to return, though on a hydroxylated oxide it might, by taking a neighbouring OH's proton.", "the_inhibitor's_fate": {"Ru(0001)": {"r²SCAN+rVV10": ["thins or decomposes", "thins or decomposes", "thins or decomposes"], "rev-vdW-DF2": ["thins or decomposes", "thins or decomposes", "thins or decomposes"], "optB88-vdW": ["thins or decomposes", "thins or decomposes", "thins or decomposes"]}, "SiO₂": {"r²SCAN+rVV10": ["reacts too slowly to stay", "reacts too slowly to stay", "reacts too slowly to stay"], "rev-vdW-DF2": ["reacts too slowly to stay", "reacts too slowly to stay", "reacts too slowly to stay"], "optB88-vdW": ["reacts too slowly to stay", "reacts too slowly to stay", "reacts too slowly to stay"], "HSE06-D3(BJ)": ["reacts too slowly to stay", "reacts too slowly to stay", "reacts too slowly to stay"], "ωB97M-V": ["reacts too slowly to stay", "reacts too slowly to stay", "reacts too slowly to stay"]}}, "log10_of_the_precursor's_uptake_on_Ru(0001)_over_that_on_SiO₂": {"without the inhibitor": {"r²SCAN+rVV10": [0.0, 0.4, 1.2], "rev-vdW-DF2": [0.1, 1.0, 1.9], "optB88-vdW": [0.0, 0.0, 0.1], "spread": [0.1, 1.0, 1.8]}}, "at_250_C": {"the inhibitor": "By r²SCAN+rVV10, on Ru(0001) the inhibitor thins or decomposes, and on SiO₂ it reacts too slowly to stay. On Ru(0001) heat breaks up a better-held molecule of the layer in very roughly 10^-6 s (C₄H₉S* → C₄H₉* + S*, +0.2 eV), though its fragments may rejoin. What that leaves can differ from the calculated gap.", "without the inhibitor": "By r²SCAN+rVV10, on Ru(0001) the precursor is taken up by reacting (SiH₃(NiPr₂) → SiH₂(NiPr₂)* + H*), at about 10^4 s⁻¹. On Ru(0001) DFT didn't search for a barrier on the way to that path's start, so the rate may be too high. On SiO₂ the precursor is taken up by reacting (O–H* + SiH₃(NiPr₂) → O–SiH₃* + HNiPr₂), at about 10^4 s⁻¹. Its calculated uptake is within tenfold on the two by r²SCAN+rVV10 and optB88-vdW, but at least tenfold faster on Ru(0001) by rev-vdW-DF2. It's over 1 s⁻¹ on both by all 3 methods."}}, "run_times": {"about": "Measured hours of all the calculations that this pair draws on, most of which other records share. A card is a GPU.", "programs": ["dft", "dft", "PET-MAD-S 1.6.0", "dft-python", "simple-dftd3 1.7"], "r²SCAN+rVV10": {"core_hours": 2160.13}, "rev-vdW-DF2": {"core_hours": 234.56}, "optB88-vdW": {"core_hours": 311.41}, "HSE06-D3(BJ)": {"core_hours": 17.93, "card_hours": 0.09}, "ωB97M-V": {"core_hours": 60.73, "card_hours": 0.15}, "searches, and other runs": {"core_hours": 860.39, "card_hours": 0.27}}}